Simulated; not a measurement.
{"formula": "EuMgCdTl", "space_group": "F-43m", "property": "relaxed structure and formation energy", "method": {"name": "r²SCAN", "program": "our DFT code", "known_error": "On alloys and other crystals with few anions or none in our tests, it missed measured formation enthalpies by 0.05 eV per atom and volumes by 1.5% on average. Its competing phases and elements may have used any of our builds. Put on one zero, their energies agreed within 0.13 meV per atom in nine of ten, but about one magnetic run in fifty ended in another state."}, "notes": ["A learned potential took the relaxation's first steps, and DFT finished it. No distortion of lower symmetry was looked for, except any that an order of spins or orbitals brings, so the crystal may be unstable against one.", "The values with spin–orbit coupling rest on a further run, with no atom moved and the spins started along c. All the others leave it out. In our tests on six compounds, our DFT code and VASP differed by 0.01 eV per atom on average in the coupling's effect on the formation energy.", "The hull is built from a list of measured and predicted phases of these elements, in the same method. Most of those were relaxed by a learned potential and then loosely by DFT, which in a few left the potential's cell as it was.", "Without spin–orbit coupling, which lowers free atoms of Tl, Pb, Bi and Po, the cohesive energy is too high.", "The states at the Fermi level are averaged over about 0.1 eV.", "Our list of phases has no other structure of this formula, so none was compared.", "r²SCAN puts Eu's filled 4f levels too high, which narrows the gap of a compound of divalent Eu or closes it, and its volume can be 5% too small.", "r²SCAN can choose the wrong magnetic order in a metal."], "structure": {"cell": {"a": 7.434}, "sites": [["Eu", "4a", 0, 0, 0], ["Mg", "4b", 0.5, 0.5, 0.5], ["Cd", "4c", 0.25, 0.25, 0.25], ["Tl", "4d", 0.75, 0.75, 0.75]], "relaxed_in": "r²SCAN", "before_relaxation": {"source": "a calculated one from the Alexandria database", "space_group": "F-43m", "cell": {"a": 7.492}, "sites": [["Eu", "4a", 0, 0, 0], ["Mg", "4b", 0.5, 0.5, 0.5], ["Cd", "4c", 0.25, 0.25, 0.25], ["Tl", "4d", 0.75, 0.75, 0.75]]}}, "values": {"formation_energy_eV_per_atom": -0.354, "energy_above_hull_meV_per_atom": 0, "cohesive_energy_eV_per_atom": 2.12, "band_gap_eV": 0.0, "states_at_fermi_level_per_eV_per_atom": 0.4, "unenhanced_sommerfeld_coefficient_mJ_per_K2_per_mol_of_atoms": 0.94, "density_g_per_cm3": 7.97, "volume_Å3_per_atom": 25.68, "magnetic_order": "antiferromagnetic", "kind_of_order_is_decided_in_this_method": true, "net_moment_μB_per_formula_unit": 0.0, "formation_energy_with_spin_orbit_eV_per_atom": -0.381, "band_gap_with_spin_orbit_eV": 0.0, "states_at_fermi_level_with_spin_orbit_per_eV_per_atom": 0.45, "dimensions_of_bonding": 3, "is_polar": false, "nearest_neighbours_Å": {"Eu–Cd": 3.22, "Eu–Tl": 3.22, "Mg–Cd": 3.22}, "neighbours": {"Eu": "4 Cd at 3.22 Å, 4 Tl at 3.22 Å and 6 Mg at 3.72 Å", "Mg": "4 Cd at 3.22 Å, 4 Tl at 3.22 Å and 6 Eu at 3.72 Å", "Cd": "4 Eu at 3.22 Å, 4 Mg at 3.22 Å and 6 Tl at 3.72 Å", "Tl": "4 Eu at 3.22 Å, 4 Mg at 3.22 Å and 6 Cd at 3.72 Å"}, "lowest_mixture_of_other_formulas": [{"formula": "EuMg2Cd4", "space_group": "I4/mmm", "share_of_atoms": 0.438, "formation_energy_eV_per_atom": -0.27, "structure_is_by_analogy": true}, {"formula": "EuMgTl2", "space_group": "Fm-3m", "share_of_atoms": 0.25, "formation_energy_eV_per_atom": -0.372, "structure_is_from": "the Materials Project"}, {"formula": "EuMgTl", "space_group": "P-62m", "share_of_atoms": 0.188, "formation_energy_eV_per_atom": -0.39, "structure_is_by_analogy": true}, {"formula": "EuTl", "space_group": "Pm-3m", "share_of_atoms": 0.125, "formation_energy_eV_per_atom": -0.531, "structure_is_from": "the Materials Project"}], "energy_above_that_mixture_meV_per_atom": -4}, "notes_on_the_results": {"notes": ["The formation energy is relative to distorted bcc Eu (antiferromagnetic in r²SCAN), hcp Mg, hcp Cd and hcp Tl."]}, "run_times": {"relaxation_and_ground_state": ["The learned potential PET-OMat, first guess at the structure, which DFT may not use (4 atoms): 12 s on 4 vCPUs (AMD EPYC).", "Our DFT code, r²SCAN single point, 6 runs (spin-polarised): from 4 s (4 atoms, 7×7×7 k-mesh, light settings) to 9 s (8 atoms, 256 k-points, light settings) on 4 vCPUs (AMD EPYC), summing to 38 s.", "Our DFT code, r²SCAN single point, 2 runs (spin-polarised): 8 s (16 atoms, 128 k-points, light settings) and 21 s (8 atoms, 500 k-points) on 16 vCPUs.", "Our DFT code, r²SCAN relaxation (4 atoms, 7×7×7 k-mesh, spin-polarised, 4 steps): 7 s on 4 vCPUs (AMD EPYC).", "Our DFT code, r²SCAN relaxation (4 atoms, 13×13×13 k-mesh, spin-polarised, 4 steps): 9 s on 16 vCPUs (AMD EPYC).", "Our DFT code, r²SCAN single point with band energies (8 atoms, 500 k-points, bands at 150 k-points, spin-polarised): 19 s on 16 vCPUs (AMD EPYC).", "Our DFT code, r²SCAN single point with density of states (8 atoms, 108 k-points, 864-point k-mesh for the density of states, spin-polarised): 15 s on 16 vCPUs (Intel Xeon).", "Our DFT code, r²SCAN+SOC single point with density of states (8 atoms, 108 k-points, 864-point k-mesh for the density of states): 47 s on 16 vCPUs (AMD EPYC).", "Together these used 36 vCPU-minutes."]}}